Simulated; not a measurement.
{"film": "amorphous InGaZnO₄ of low density (5.24 g/cm³)", "defect": "an oxygen vacancy", "method": "Plane-wave PAW DFT in VASP 6.6.1, with the potentials In_d, Ga_d_GW, Zn, O and H, at 450 eV, in a periodic amorphous cell of about 72 metal atoms, made self-consistent at the one k-point (¼, ¼, ¼). Each run begins with a rough one in PBEsol, which in a charged cell gives a BRMIX warning, as it starts from neutral atoms. Every run is a single point at a structure that r²SCAN relaxed in our DFT code, in a cell that a learned potential had quenched. A defect's structure is a minimum from a search about one site. It needn't be the lowest there, nor its charge the stable one. The cell has one defect for about 100 O, and a uniform background cancels any charge. Its O are matched to the perfect film's by the least movement, which also names any vacant site, and a distance from the defect is from the nearest of that site and its H. The O K edge is the absorption of X-rays by one O's 1s electron, in the dipole approximation, as the mean of three polarisations. The cell is made self-consistent, without spin, with a whole 1s electron or half of one taken from that O and from the cell, in the meta-GGA r²SCAN or LAK. With that density held, the empty levels are found at four special k-points. A line's energy is its level, plus the cost in total energy of the whole hole in the same functional, plus one constant for each method, which puts crystalline ZnO's highest peak at 537.6 eV, the median of seven published spectra, which span 1.1 eV. Lines are Gaussians, 1 eV wide at half height, and there are no vibrations or excitations of a second electron. Everything is for 528 to 548 eV. The edge is where the cross-section first reaches 0.25 Mb, the mean energy is weighted by it, and a peak is a maximum that stands out by 3% of the highest. An initial-state shift is the depth of r²SCAN's 1s level with no hole, less the mean in the perfect cell. For that, the levels of the half of the atoms that lie furthest from the defect are aligned with the perfect cell's. The O is the hydroxyl's, or at a vacancy the one within 4 Å whose level the vacancy changes most, up or down. It's compared with the O at the same site of the perfect film. A film's spectrum would be the mean over all its O. In, Ga and Zn count as bonded to O within 2.65, 2.35 and 2.5 Å, and to H within 2.45, 2.2 and 2.25, and H to O within 1.3.", "film's_making": "The film is modelled by 8 cubic, periodic and stoichiometric cells of 168 atoms, with no surface and no hydrogen of their own. A learned potential cooled each from a melt, at 10 K/ps from 1,900 to 700 K, in a swollen box that it then released, which left it less dense, with wider voids. r²SCAN relaxed the cells to zero pressure, though a cube keeps a shear stress of about 1 GPa, and aged them: it put a vacancy (neutral, and +2) or a proton at each O, or a hydride beside each metal atom, relaxed, undid that and relaxed again, and kept any form that was over 0.04 eV lower with no O–O or metal–metal bond. A wider search can still find lower ones. A sputtered or ALD film isn't made so, and its structure may differ.", "known_errors": "At three sites in r²SCAN with a whole hole, a 3×3×3 mesh in place of the four k-points changed the cross-section by 1% on average, and moved the edge and peaks by at most 0.1 eV, though a faint peak can come or go. No larger cell was tried, and no second code has repeated a spectrum.", "lab_check": "Six measured peaks of crystalline β-Ga₂O₃, In₂O₃ and Mg(OH)₂ were compared with our nearest ones. On the scale that we had fixed beforehand, from the highest peaks of ZnO and MgO, r²SCAN's with a whole hole were 1.0 eV off on average, or 30% of the peaks' spacing, which misses our bar of 15%. That matched different peaks of MgO, so after seeing the spectra we set the scale here on ZnO alone. On it the miss is 0.5 eV (15%) with a whole hole in either functional, which is no fresh test. Half a hole does as well on the oxides, but gives no separate first peak in the hydroxide. The heights weren't checked, and we found no measured spectrum of a film like these or of a defect.", "series": "O K edges: oxygen vacancies in amorphous InGaZnO₄ of low density (5.24 g/cm³)", "cell": {"name": "cell 7, site 102", "atoms_with_no_defect": "In24 Ga24 Zn24 O96", "side_Å": 13.43, "film's_density_g/cm³": 5.24}, "charge": "0", "metals_about_the_vacant_site_in_the_perfect_film": "In2GaZn", "atoms_within_4_Å_of_the_defect_or_described_below,_by_their_numbers_in_this_cell,_xyz_in_Å": "the vacant site: 0.00 0.00 0.00; Ga 29: -0.17 0.70 1.45; Zn 49: 0.31 -1.60 0.56; O 106: 1.13 1.98 0.76; In 19: 1.97 1.15 -1.00; O 138: 1.81 -0.91 -1.58; O 158: -1.76 1.71 1.50; O 83: -2.46 -1.25 -0.80; O 78: -1.46 2.10 -1.78; In 1: -2.36 0.27 -2.07; O 107: -1.02 -2.95 0.78; O 164: 0.23 0.70 3.31; O 80: 1.83 -2.92 0.32; O 99: 1.35 1.29 -2.99; Ga 26: 3.00 -2.12 -0.84; In 12: -2.97 -2.15 1.02; In 13: 1.12 -0.71 -3.60; O 109: -1.20 -0.56 -3.62; Zn 64: 0.00 2.76 -2.88", "O": "atom 107", "is": "the most changed O within 4 Å", "neighbours_(and_how_many_O_each_metal_has)": "Ga at 1.80 Å (4 O), Zn at 1.91 Å (2 O), In at 2.12 Å (5 O)", "from_the_defect_Å": 3.22, "in_the_perfect_film": "Ga at 1.82 Å (4 O), Zn at 1.88 Å (4 O), In at 2.16 Å (5 O)", "moved_from_there_Å": 0.14, "initial-state_shift_in_r²SCAN_eV": -0.62, "of_which_the_change_from_the_perfect_film_eV": -0.44, "absorption_in_the_perfect_film": {"cross-section_in_Mb_at_every_0.5_eV_from_528_eV": {"r²SCAN, whole hole": "0.00 0.00 0.00 0.00 0.00 0.01 0.04 0.14 0.29 0.51 0.76 1.06 1.29 1.07 0.67 0.49 0.51 0.54 0.52 0.50 0.51 0.54 0.65 0.83 0.85 0.73 0.70 0.70 0.56 0.40 0.33 0.31 0.31 0.36 0.39 0.40 0.40 0.39 0.38 0.40 0.40", "r²SCAN, half a hole": "0.00 0.00 0.00 0.00 0.01 0.03 0.07 0.15 0.26 0.39 0.56 0.92 1.25 1.19 0.86 0.70 0.69 0.66 0.60 0.55 0.53 0.57 0.75 0.91 0.89 0.85 0.94 0.99 0.77 0.56 0.45 0.40 0.42 0.45 0.46 0.47 0.46 0.43 0.43 0.45 0.45", "LAK, whole hole": "0.00 0.00 0.00 0.00 0.00 0.02 0.07 0.18 0.36 0.63 0.90 1.15 1.17 0.84 0.54 0.45 0.49 0.52 0.52 0.49 0.49 0.54 0.66 0.80 0.77 0.68 0.66 0.64 0.52 0.38 0.33 0.31 0.34 0.39 0.39 0.39 0.39 0.36 0.37 0.40 0.39"}, "peaks_in_eV_(and_Mb)": {"r²SCAN, whole hole": "534.0 (1.29), 539.8 (0.87)", "r²SCAN, half a hole": "534.2 (1.29), 539.6 (0.92), 541.3 (1.00), 545.6 (0.47)", "LAK, whole hole": "533.8 (1.21), 536.7 (0.53), 539.7 (0.81), 545.7 (0.40)"}, "edge_eV": {"r²SCAN, whole hole": 531.9, "r²SCAN, half a hole": 531.97, "LAK, whole hole": 531.73}, "mean_energy_eV": {"r²SCAN, whole hole": 538.77, "r²SCAN, half a hole": 539.11, "LAK, whole hole": 538.68}}, "absorption_with_the_defect": {"cross-section_in_Mb_at_every_0.5_eV_from_528_eV": {"r²SCAN, whole hole": "0.00 0.00 0.00 0.00 0.01 0.05 0.14 0.28 0.39 0.46 0.64 0.93 1.02 0.86 0.71 0.62 0.54 0.47 0.46 0.50 0.56 0.61 0.68 0.70 0.70 0.70 0.72 0.67 0.55 0.46 0.44 0.48 0.50 0.48 0.43 0.39 0.38 0.38 0.37 0.37 0.40", "r²SCAN, half a hole": "0.00 0.00 0.00 0.01 0.04 0.08 0.17 0.29 0.37 0.43 0.58 0.85 1.01 0.94 0.84 0.76 0.66 0.58 0.54 0.57 0.62 0.69 0.76 0.77 0.77 0.80 0.85 0.82 0.69 0.60 0.61 0.63 0.60 0.56 0.51 0.49 0.47 0.44 0.42 0.45 0.45", "LAK, whole hole": "0.00 0.00 0.00 0.00 0.02 0.07 0.18 0.30 0.39 0.50 0.73 0.96 0.95 0.75 0.63 0.57 0.50 0.45 0.44 0.50 0.56 0.60 0.64 0.65 0.66 0.68 0.67 0.62 0.52 0.45 0.46 0.50 0.50 0.46 0.42 0.38 0.36 0.36 0.37 0.38 0.39"}, "peaks_in_eV_(and_Mb)": {"r²SCAN, whole hole": "533.9 (1.03), 540.9 (0.72), 543.9 (0.50)", "r²SCAN, half a hole": "534.0 (1.01), 541.1 (0.86)", "LAK, whole hole": "533.7 (0.99), 540.6 (0.68), 543.7 (0.51)"}, "edge_eV": {"r²SCAN, whole hole": 531.4, "r²SCAN, half a hole": 531.33, "LAK, whole hole": 531.27}, "mean_energy_eV": {"r²SCAN, whole hole": 538.93, "r²SCAN, half a hole": 539.19, "LAK, whole hole": 538.87}}, "change_from_the_perfect_film_eV": {"edge": {"r²SCAN, whole hole": -0.5, "r²SCAN, half a hole": -0.64, "LAK, whole hole": -0.46}, "mean energy": {"r²SCAN, whole hole": 0.16, "r²SCAN, half a hole": 0.08, "LAK, whole hole": 0.19}}, "run_times": ["r²SCAN ground state, with core levels and field gradients, in VASP, 2 runs (167 to 168 atoms): 525 to 703 s each on 16 vCPUs (AMD EPYC, Intel Xeon).", "r²SCAN single point with a core hole, and its absorption at that density, in VASP, 2 runs (167 to 168 atoms): 1,807 to 2,456 s each on 16 vCPUs (AMD EPYC, Intel Xeon).", "r²SCAN single point with half a core hole, and its absorption at that density, in VASP, 2 runs (167 to 168 atoms): 2,588 to 2,719 s each on 16 vCPUs (AMD EPYC, Intel Xeon).", "LAK single point with a core hole, and its absorption at that density, in VASP, 2 runs (167 to 168 atoms): 2,488 to 2,925 s each on 16 vCPUs (AMD EPYC).", "LAK ground state, with core levels and field gradients, in VASP, 2 runs (167 to 168 atoms): 810 to 1,029 s each on 16 vCPUs (AMD EPYC)."]}